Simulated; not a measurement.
{"formula": "CaMnIn2Cl6", "space_group": "R-3", "property": "refractive index and optical absorption", "method": {"name": "r²SCAN+U+rVV10 by independent particles, moved to HSE06's gap, without excitons, local fields, phonons or spin–orbit coupling", "program": "dft", "known_error": "We have no test on magnets, and in our tests on 54 other crystals with direct gaps over 1.2 eV, it missed the refractive index measured below the gap by 3% on average."}, "notes": ["In a magnet one shift for all transitions is crude, and those within an ion's own shell, which colour many such crystals, are missing.", "Spin–orbit coupling, which is left out, may change the gap and this spectrum.", "The onsets share the error of HSE06's gap. We have no test on such salts of divalent manganese, and in our tests on ten ionic halides without moments, to which it gave 4 to 6 eV, HSE06 was 1.1 to 2.6 eV narrower than the measured band gap.", "The remaining notes are on the crystal's structure and ground state.", "In our tests on five chlorides and bromides, the gap in r²SCAN with a U was up to 1.5 eV too narrow.", "r²SCAN+U+rVV10 can choose the wrong magnetic order, or give one to a crystal that really has none."], "structure": {"cell": {"a": 7.342, "c": 17.243}, "sites": [["Ca", "3a", 0, 0, 0], ["Mn", "3b", 0, 0, 0.5], ["In", "6c", 0, 0, 0.2646], ["Cl", "18f", 0.0186, 0.4412, 0.2508]], "relaxed_in": "r²SCAN+U+rVV10 (U = 1.7 eV on Mn)", "starting_structure": "a calculated one from the Alexandria database"}, "values": {"refractive_index_at_long_wavelengths": 1.95, "electronic_permittivity": 3.82, "refractive_index_at_589_nm": 2.02, "refractive_index_at_589_nm_by_polarisation": {"across c": 2.02, "along c": 2.01}, "birefringence_at_long_wavelengths": 0.013, "birefringence_at_589_nm": 0.01, "abbe_number": 21, "onset_of_direct_absorption_at_1_per_μm_eV": 4.42, "onset_above_band_gap_eV": 0.04, "onset_of_direct_absorption_at_10_per_μm_eV": 4.49, "direct_absorption_at_589_nm_per_μm": 0, "efficiency_of_an_ideal_solar_cell_0.5_μm_thick_by_direct_absorption_percent": 0.0}, "ground_state": {"method": "r²SCAN+U+rVV10", "program": "dft", "energy_above_hull_meV_per_atom": 27, "magnetic_order": "antiferromagnetic"}, "notes_on_the_results": {"notes": ["Every transition is moved up by 0.59 eV, which makes the least direct gap 4.41 eV, as in HSE06. The band gap in HSE06 is 4.39 eV, and without phonons nothing is absorbed between the two.", "The transition across r²SCAN+U+rVV10's least direct gap is forbidden or nearly so: its Kane energy 2|p|²/m is under 0.01 eV. The first transition at that point whose mean Kane energy is 1 eV or more lies 0.04 eV higher. But absorption is strong just above that gap, so the transition across the least direct gap doesn't describe the edge.", "The polarisations' onsets lie close together: their spread, from where one reaches 1 per μm to where all do, is 0.01 eV.", "Up to 11 eV, the mean ε₂, smoothed by 0.1 eV, has peaks of 5.7 at 6.6 eV and 4.2 at 8.4 eV.", "The remaining notes are on the crystal's structure and ground state.", "The spins lie 7.1 Å or more apart and hardly couple, so they would be paramagnetic at all but the lowest temperatures."]}, "run_times": {"this_property": ["HSE06 single point with band energies (20 atoms, 16 k-points, bands at 3 k-points, spin-polarised): 92 s on 16 vCPUs (Intel Xeon).", "r²SCAN+U+rVV10 single point with independent-particle optics (20 atoms, 81 k-points, 209 bands, k·p interpolation between the k-points, spin-polarised): 2.6 min on 16 vCPUs (Intel Xeon).", "r²SCAN+U+rVV10 single point with independent-particle optics (20 atoms, 81 k-points, 1 k-point for the optics, 68 empty bands, spin-polarised): 66 s on 16 vCPUs (Intel Xeon).", "Together these used 84 vCPU-minutes."]}}